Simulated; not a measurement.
{"series": "XPS shifts: perfect cells of amorphous In–Ga–Zn oxide (In:Ga:Zn = 1:1:2)", "what_changes": "the cell, or the atom", "about": "These values are gathered from the members' own records, and the series may have further members that aren't given here. A pair of members is compared in the methods that have both. The methods disagree on it if two put it in opposite orders, each by more than any stated margin, and it's otherwise too close to tell if one is within that margin. Signs are counted likewise. A percentage is null where the mean size is within the margin. Agreement between methods doesn't show that they're right.", "quantities": [{"quantity": "the binding energy of O 1s less In 3d's, less the same in crystalline In₂O₃, in eV", "methods_and_checks": ["Plane-wave PAW DFT in VASP 6.6.1, with the potentials In_d, Ga_d_GW, Zn, O and H, at 450 eV, in a periodic amorphous cell of about 72 metal atoms, made self-consistent at the one k-point (¼, ¼, ¼). Each run begins with a rough one in PBEsol, which in a charged cell gives a BRMIX warning, as it starts from neutral atoms. Every run is a single point at a structure that r²SCAN relaxed in our DFT code, in a cell that a learned potential had quenched. r²SCAN and LAK are meta-GGAs, and HSE06 is a screened hybrid. A shift is a core electron's binding energy, as XPS sees it, less its element's mean in the perfect cell. An initial-state shift has no hole, and is that of the depth of r²SCAN's 1s level, for the metals too. A shift with the hole comes from the cost in total energy of taking an electron from one atom's O 1s, In 3d, Ga 2p or Zn 2p shell and out of the cell, while the valence electrons relax, without spin, and the atoms and the other core electrons are held. That cost less the 1s level's depth is set against its mean over eight O, or two atoms of that metal, drawn at random from the perfect cell, and the difference is added to the initial-state shift. So a cell's drawn atoms of one element have the same mean shift in every method, and the methods' agreement on the metals is partly by construction. The crystals were relaxed in r²SCAN in VASP, and then run likewise. In, Ga and Zn count as bonded to O within 2.65, 2.35 and 2.5 Å, and to H within 2.45, 2.2 and 2.25, and H to O within 1.3. An initial-state shift can have the wrong sign beside a defect: in our first 450 or so defects, r²SCAN's hole added 0.4 to 1.0 eV at a hydroxyl, and took 0.3 to 1.0 eV from a metal with trapped electrons, 0.2 ± 0.1 from a hydride's metal and 0.1 ± 0.2 from an O beside a vacancy. Beside a charged defect that was alone, with no free carriers, the shifts would be roughly 0.2 eV higher for each positive charge and lower for each negative one, which can be 100% of them, and that isn't added. The few drawn atoms leave the zero of the shifts with a hole unsure by about 0.04 eV, or 8% of a shift of 0.5 eV. In five defects' cells, a cutoff of 600 eV or four k-points moved r²SCAN's shifts by at most 0.01 eV, or 2% of their mean size. Between gases, such shifts were within about 5% of those of PySCF with all electrons, though each metal had only two or three gases. No larger cell was tried, and no second code has repeated a film. Against hydroxyls' measured O 1s shifts in eight crystalline hydroxides and oxyhydroxides, r²SCAN's were 14% (0.16 eV) off on average, mostly too small, which passes our bar of 25%. LAK's and HSE06's were 12% off. In amorphous InGaZnO₄, ZnGa₂O₄ and ZnAl₂O₄, seven separations of O 1s from a metal's line, less the same in that metal's own oxide, were 92% (0.23 eV) off in r²SCAN, which misses that bar, though the sources themselves scatter by 0.1 to 0.3 eV. The shifts of metal–metal bonds in GaSe and InSe had the right sign and were 33% too small, but are too few for a test. No shift at a vacancy or a hydride was checked."], "members": [{"member": "cell 1", "r²SCAN": 0.13, "LAK": 0.12, "HSE06": 0.11}, {"member": "cell 2", "r²SCAN": 0.18, "LAK": 0.19, "HSE06": 0.18}, {"member": "cell 3", "r²SCAN": 0.15, "LAK": 0.13, "HSE06": 0.09}, {"member": "cell 4", "r²SCAN": 0.13, "LAK": 0.11, "HSE06": 0.1}, {"member": "cell 5", "r²SCAN": 0.22, "LAK": 0.22, "HSE06": 0.19}, {"member": "cell 6", "r²SCAN": 0.1, "LAK": 0.06, "HSE06": 0.06}, {"member": "cell 7", "r²SCAN": 0.12, "LAK": 0.11, "HSE06": 0.11}, {"member": "cell 8", "r²SCAN": 0.12, "LAK": 0.09, "HSE06": 0.07}], "agreement": {"margin": 0.05, "all methods": {"on_each_member's_sign": {"agree": 8, "disagree": 0}, "on_each_pair's_order": {"agree": 9, "disagree": 0, "too_close_to_tell": 19}}, "LAK against r²SCAN": {"on_each_member's_sign": {"agree": 8, "disagree": 0}, "on_each_pair's_order": {"agree": 9, "disagree": 0, "too_close_to_tell": 19}, "mean_difference": -0.015, "mean_absolute_difference_as_percent_of_the_mean_size": 12.2, "mean_absolute_difference_in_changes_between_members_as_percent_of_their_mean_size": null}, "HSE06 against r²SCAN": {"on_each_member's_sign": {"agree": 8, "disagree": 0}, "on_each_pair's_order": {"agree": 9, "disagree": 0, "too_close_to_tell": 19}, "mean_difference": -0.03, "mean_absolute_difference_as_percent_of_the_mean_size": 20.9, "mean_absolute_difference_in_changes_between_members_as_percent_of_their_mean_size": null}}}, {"quantity": "the binding energy of O 1s less Ga 2p's, less the same in crystalline β-Ga₂O₃, in eV", "methods_and_checks": ["Plane-wave PAW DFT in VASP 6.6.1, with the potentials In_d, Ga_d_GW, Zn, O and H, at 450 eV, in a periodic amorphous cell of about 72 metal atoms, made self-consistent at the one k-point (¼, ¼, ¼). Each run begins with a rough one in PBEsol, which in a charged cell gives a BRMIX warning, as it starts from neutral atoms. Every run is a single point at a structure that r²SCAN relaxed in our DFT code, in a cell that a learned potential had quenched. r²SCAN and LAK are meta-GGAs, and HSE06 is a screened hybrid. A shift is a core electron's binding energy, as XPS sees it, less its element's mean in the perfect cell. An initial-state shift has no hole, and is that of the depth of r²SCAN's 1s level, for the metals too. A shift with the hole comes from the cost in total energy of taking an electron from one atom's O 1s, In 3d, Ga 2p or Zn 2p shell and out of the cell, while the valence electrons relax, without spin, and the atoms and the other core electrons are held. That cost less the 1s level's depth is set against its mean over eight O, or two atoms of that metal, drawn at random from the perfect cell, and the difference is added to the initial-state shift. So a cell's drawn atoms of one element have the same mean shift in every method, and the methods' agreement on the metals is partly by construction. The crystals were relaxed in r²SCAN in VASP, and then run likewise. In, Ga and Zn count as bonded to O within 2.65, 2.35 and 2.5 Å, and to H within 2.45, 2.2 and 2.25, and H to O within 1.3. An initial-state shift can have the wrong sign beside a defect: in our first 450 or so defects, r²SCAN's hole added 0.4 to 1.0 eV at a hydroxyl, and took 0.3 to 1.0 eV from a metal with trapped electrons, 0.2 ± 0.1 from a hydride's metal and 0.1 ± 0.2 from an O beside a vacancy. Beside a charged defect that was alone, with no free carriers, the shifts would be roughly 0.2 eV higher for each positive charge and lower for each negative one, which can be 100% of them, and that isn't added. The few drawn atoms leave the zero of the shifts with a hole unsure by about 0.04 eV, or 8% of a shift of 0.5 eV. In five defects' cells, a cutoff of 600 eV or four k-points moved r²SCAN's shifts by at most 0.01 eV, or 2% of their mean size. Between gases, such shifts were within about 5% of those of PySCF with all electrons, though each metal had only two or three gases. No larger cell was tried, and no second code has repeated a film. Against hydroxyls' measured O 1s shifts in eight crystalline hydroxides and oxyhydroxides, r²SCAN's were 14% (0.16 eV) off on average, mostly too small, which passes our bar of 25%. LAK's and HSE06's were 12% off. In amorphous InGaZnO₄, ZnGa₂O₄ and ZnAl₂O₄, seven separations of O 1s from a metal's line, less the same in that metal's own oxide, were 92% (0.23 eV) off in r²SCAN, which misses that bar, though the sources themselves scatter by 0.1 to 0.3 eV. The shifts of metal–metal bonds in GaSe and InSe had the right sign and were 33% too small, but are too few for a test. No shift at a vacancy or a hydride was checked."], "members": [{"member": "cell 1", "r²SCAN": -0.2, "LAK": -0.2, "HSE06": -0.22}, {"member": "cell 2", "r²SCAN": -0.25, "LAK": -0.23, "HSE06": -0.26}, {"member": "cell 3", "r²SCAN": -0.25, "LAK": -0.29, "HSE06": -0.29}, {"member": "cell 4", "r²SCAN": -0.09, "LAK": -0.08, "HSE06": -0.1}, {"member": "cell 5", "r²SCAN": -0.24, "LAK": -0.22, "HSE06": -0.26}, {"member": "cell 6", "r²SCAN": -0.34, "LAK": -0.34, "HSE06": -0.34}, {"member": "cell 7", "r²SCAN": -0.3, "LAK": -0.28, "HSE06": -0.31}, {"member": "cell 8", "r²SCAN": -0.34, "LAK": -0.34, "HSE06": -0.35}], "agreement": {"margin": 0.05, "all methods": {"on_each_member's_sign": {"agree": 8, "disagree": 0}, "on_each_pair's_order": {"agree": 14, "disagree": 0, "too_close_to_tell": 14}}, "LAK against r²SCAN": {"on_each_member's_sign": {"agree": 8, "disagree": 0}, "on_each_pair's_order": {"agree": 15, "disagree": 0, "too_close_to_tell": 13}, "mean_difference": 0.00375, "mean_absolute_difference_as_percent_of_the_mean_size": 5.5, "mean_absolute_difference_in_changes_between_members_as_percent_of_their_mean_size": 22.4}, "HSE06 against r²SCAN": {"on_each_member's_sign": {"agree": 8, "disagree": 0}, "on_each_pair's_order": {"agree": 15, "disagree": 0, "too_close_to_tell": 13}, "mean_difference": -0.015, "mean_absolute_difference_as_percent_of_the_mean_size": 6.0, "mean_absolute_difference_in_changes_between_members_as_percent_of_their_mean_size": 13.7}}}, {"quantity": "the binding energy of O 1s less Zn 2p's, less the same in crystalline ZnO, in eV", "methods_and_checks": ["Plane-wave PAW DFT in VASP 6.6.1, with the potentials In_d, Ga_d_GW, Zn, O and H, at 450 eV, in a periodic amorphous cell of about 72 metal atoms, made self-consistent at the one k-point (¼, ¼, ¼). Each run begins with a rough one in PBEsol, which in a charged cell gives a BRMIX warning, as it starts from neutral atoms. Every run is a single point at a structure that r²SCAN relaxed in our DFT code, in a cell that a learned potential had quenched. r²SCAN and LAK are meta-GGAs, and HSE06 is a screened hybrid. A shift is a core electron's binding energy, as XPS sees it, less its element's mean in the perfect cell. An initial-state shift has no hole, and is that of the depth of r²SCAN's 1s level, for the metals too. A shift with the hole comes from the cost in total energy of taking an electron from one atom's O 1s, In 3d, Ga 2p or Zn 2p shell and out of the cell, while the valence electrons relax, without spin, and the atoms and the other core electrons are held. That cost less the 1s level's depth is set against its mean over eight O, or two atoms of that metal, drawn at random from the perfect cell, and the difference is added to the initial-state shift. So a cell's drawn atoms of one element have the same mean shift in every method, and the methods' agreement on the metals is partly by construction. The crystals were relaxed in r²SCAN in VASP, and then run likewise. In, Ga and Zn count as bonded to O within 2.65, 2.35 and 2.5 Å, and to H within 2.45, 2.2 and 2.25, and H to O within 1.3. An initial-state shift can have the wrong sign beside a defect: in our first 450 or so defects, r²SCAN's hole added 0.4 to 1.0 eV at a hydroxyl, and took 0.3 to 1.0 eV from a metal with trapped electrons, 0.2 ± 0.1 from a hydride's metal and 0.1 ± 0.2 from an O beside a vacancy. Beside a charged defect that was alone, with no free carriers, the shifts would be roughly 0.2 eV higher for each positive charge and lower for each negative one, which can be 100% of them, and that isn't added. The few drawn atoms leave the zero of the shifts with a hole unsure by about 0.04 eV, or 8% of a shift of 0.5 eV. In five defects' cells, a cutoff of 600 eV or four k-points moved r²SCAN's shifts by at most 0.01 eV, or 2% of their mean size. Between gases, such shifts were within about 5% of those of PySCF with all electrons, though each metal had only two or three gases. No larger cell was tried, and no second code has repeated a film. Against hydroxyls' measured O 1s shifts in eight crystalline hydroxides and oxyhydroxides, r²SCAN's were 14% (0.16 eV) off on average, mostly too small, which passes our bar of 25%. LAK's and HSE06's were 12% off. In amorphous InGaZnO₄, ZnGa₂O₄ and ZnAl₂O₄, seven separations of O 1s from a metal's line, less the same in that metal's own oxide, were 92% (0.23 eV) off in r²SCAN, which misses that bar, though the sources themselves scatter by 0.1 to 0.3 eV. The shifts of metal–metal bonds in GaSe and InSe had the right sign and were 33% too small, but are too few for a test. No shift at a vacancy or a hydride was checked."], "members": [{"member": "cell 1", "r²SCAN": -0.35, "LAK": -0.35, "HSE06": -0.34}, {"member": "cell 2", "r²SCAN": -0.33, "LAK": -0.3, "HSE06": -0.28}, {"member": "cell 3", "r²SCAN": -0.37, "LAK": -0.39, "HSE06": -0.34}, {"member": "cell 4", "r²SCAN": -0.34, "LAK": -0.32, "HSE06": -0.29}, {"member": "cell 5", "r²SCAN": -0.32, "LAK": -0.33, "HSE06": -0.3}, {"member": "cell 6", "r²SCAN": -0.39, "LAK": -0.37, "HSE06": -0.36}, {"member": "cell 7", "r²SCAN": -0.34, "LAK": -0.34, "HSE06": -0.3}, {"member": "cell 8", "r²SCAN": -0.5, "LAK": -0.54, "HSE06": -0.49}], "agreement": {"margin": 0.05, "all methods": {"on_each_member's_sign": {"agree": 8, "disagree": 0}, "on_each_pair's_order": {"agree": 8, "disagree": 0, "too_close_to_tell": 20}}, "LAK against r²SCAN": {"on_each_member's_sign": {"agree": 8, "disagree": 0}, "on_each_pair's_order": {"agree": 8, "disagree": 0, "too_close_to_tell": 20}, "mean_difference": 0.0, "mean_absolute_difference_as_percent_of_the_mean_size": 4.8, "mean_absolute_difference_in_changes_between_members_as_percent_of_their_mean_size": 47.0}, "HSE06 against r²SCAN": {"on_each_member's_sign": {"agree": 8, "disagree": 0}, "on_each_pair's_order": {"agree": 9, "disagree": 0, "too_close_to_tell": 19}, "mean_difference": 0.03, "mean_absolute_difference_as_percent_of_the_mean_size": 8.2, "mean_absolute_difference_in_changes_between_members_as_percent_of_their_mean_size": 32.5}}}, {"quantity": "the Ga 2p shift of an atom drawn at random, with the hole, in eV", "methods_and_checks": ["Plane-wave PAW DFT in VASP 6.6.1, with the potentials In_d, Ga_d_GW, Zn, O and H, at 450 eV, in a periodic amorphous cell of about 72 metal atoms, made self-consistent at the one k-point (¼, ¼, ¼). Each run begins with a rough one in PBEsol, which in a charged cell gives a BRMIX warning, as it starts from neutral atoms. Every run is a single point at a structure that r²SCAN relaxed in our DFT code, in a cell that a learned potential had quenched. r²SCAN and LAK are meta-GGAs, and HSE06 is a screened hybrid. A shift is a core electron's binding energy, as XPS sees it, less its element's mean in the perfect cell. An initial-state shift has no hole, and is that of the depth of r²SCAN's 1s level, for the metals too. A shift with the hole comes from the cost in total energy of taking an electron from one atom's O 1s, In 3d, Ga 2p or Zn 2p shell and out of the cell, while the valence electrons relax, without spin, and the atoms and the other core electrons are held. That cost less the 1s level's depth is set against its mean over eight O, or two atoms of that metal, drawn at random from the perfect cell, and the difference is added to the initial-state shift. So a cell's drawn atoms of one element have the same mean shift in every method, and the methods' agreement on the metals is partly by construction. The crystals were relaxed in r²SCAN in VASP, and then run likewise. In, Ga and Zn count as bonded to O within 2.65, 2.35 and 2.5 Å, and to H within 2.45, 2.2 and 2.25, and H to O within 1.3. An initial-state shift can have the wrong sign beside a defect: in our first 450 or so defects, r²SCAN's hole added 0.4 to 1.0 eV at a hydroxyl, and took 0.3 to 1.0 eV from a metal with trapped electrons, 0.2 ± 0.1 from a hydride's metal and 0.1 ± 0.2 from an O beside a vacancy. Beside a charged defect that was alone, with no free carriers, the shifts would be roughly 0.2 eV higher for each positive charge and lower for each negative one, which can be 100% of them, and that isn't added. The few drawn atoms leave the zero of the shifts with a hole unsure by about 0.04 eV, or 8% of a shift of 0.5 eV. In five defects' cells, a cutoff of 600 eV or four k-points moved r²SCAN's shifts by at most 0.01 eV, or 2% of their mean size. Between gases, such shifts were within about 5% of those of PySCF with all electrons, though each metal had only two or three gases. No larger cell was tried, and no second code has repeated a film. Against hydroxyls' measured O 1s shifts in eight crystalline hydroxides and oxyhydroxides, r²SCAN's were 14% (0.16 eV) off on average, mostly too small, which passes our bar of 25%. LAK's and HSE06's were 12% off. In amorphous InGaZnO₄, ZnGa₂O₄ and ZnAl₂O₄, seven separations of O 1s from a metal's line, less the same in that metal's own oxide, were 92% (0.23 eV) off in r²SCAN, which misses that bar, though the sources themselves scatter by 0.1 to 0.3 eV. The shifts of metal–metal bonds in GaSe and InSe had the right sign and were 33% too small, but are too few for a test. No shift at a vacancy or a hydride was checked."], "members": [{"member": "cell 1, Ga 22 (5 O)", "r²SCAN": -0.2, "LAK": -0.19, "HSE06": -0.2}, {"member": "cell 1, Ga 23 (4 O)", "r²SCAN": -0.01, "LAK": -0.03, "HSE06": -0.01}, {"member": "cell 2, Ga 22 (4 O)", "r²SCAN": -0.09, "LAK": -0.09, "HSE06": -0.09}, {"member": "cell 2, Ga 24 (4 O)", "r²SCAN": 0.1, "LAK": 0.1, "HSE06": 0.11}, {"member": "cell 3, Ga 33 (4 O)", "r²SCAN": 0.34, "LAK": 0.3, "HSE06": 0.34}, {"member": "cell 3, Ga 35 (5 O)", "r²SCAN": 0.42, "LAK": 0.46, "HSE06": 0.42}, {"member": "cell 4, Ga 23 (4 O)", "r²SCAN": -0.33, "LAK": -0.36, "HSE06": -0.33}, {"member": "cell 4, Ga 34 (5 O)", "r²SCAN": -0.11, "LAK": -0.08, "HSE06": -0.11}, {"member": "cell 5, Ga 20 (4 O)", "r²SCAN": -0.06, "LAK": -0.07, "HSE06": -0.06}, {"member": "cell 5, Ga 29 (4 O)", "r²SCAN": 0.2, "LAK": 0.22, "HSE06": 0.2}, {"member": "cell 6, Ga 21 (4 O)", "r²SCAN": -0.41, "LAK": -0.45, "HSE06": -0.43}, {"member": "cell 6, Ga 27 (5 O)", "r²SCAN": 0.07, "LAK": 0.1, "HSE06": 0.09}, {"member": "cell 7, Ga 18 (4 O)", "r²SCAN": -0.02, "LAK": -0.01, "HSE06": -0.01}, {"member": "cell 7, Ga 22 (4 O)", "r²SCAN": -0.13, "LAK": -0.14, "HSE06": -0.14}, {"member": "cell 8, Ga 21 (4 O)", "r²SCAN": -0.27, "LAK": -0.3, "HSE06": -0.28}, {"member": "cell 8, Ga 22 (5 O)", "r²SCAN": -0.02, "LAK": 0.01, "HSE06": -0.01}], "agreement": {"margin": 0.05, "all methods": {"on_each_member's_sign": {"agree": 13, "disagree": 0, "too_close_to_tell": 3}, "on_each_pair's_order": {"agree": 105, "disagree": 0, "too_close_to_tell": 15}}, "LAK against r²SCAN": {"on_each_member's_sign": {"agree": 13, "disagree": 0, "too_close_to_tell": 3}, "on_each_pair's_order": {"agree": 106, "disagree": 0, "too_close_to_tell": 14}, "mean_difference": -0.000625, "mean_absolute_difference_as_percent_of_the_mean_size": 12.6, "mean_absolute_difference_in_changes_between_members_as_percent_of_their_mean_size": 12.0}, "HSE06 against r²SCAN": {"on_each_member's_sign": {"agree": 13, "disagree": 0, "too_close_to_tell": 3}, "on_each_pair's_order": {"agree": 107, "disagree": 0, "too_close_to_tell": 13}, "mean_difference": 0.000625, "mean_absolute_difference_as_percent_of_the_mean_size": 3.2, "mean_absolute_difference_in_changes_between_members_as_percent_of_their_mean_size": 3.8}}}, {"quantity": "the In 3d shift of an atom drawn at random, with the hole, in eV", "methods_and_checks": ["Plane-wave PAW DFT in VASP 6.6.1, with the potentials In_d, Ga_d_GW, Zn, O and H, at 450 eV, in a periodic amorphous cell of about 72 metal atoms, made self-consistent at the one k-point (¼, ¼, ¼). Each run begins with a rough one in PBEsol, which in a charged cell gives a BRMIX warning, as it starts from neutral atoms. Every run is a single point at a structure that r²SCAN relaxed in our DFT code, in a cell that a learned potential had quenched. r²SCAN and LAK are meta-GGAs, and HSE06 is a screened hybrid. A shift is a core electron's binding energy, as XPS sees it, less its element's mean in the perfect cell. An initial-state shift has no hole, and is that of the depth of r²SCAN's 1s level, for the metals too. A shift with the hole comes from the cost in total energy of taking an electron from one atom's O 1s, In 3d, Ga 2p or Zn 2p shell and out of the cell, while the valence electrons relax, without spin, and the atoms and the other core electrons are held. That cost less the 1s level's depth is set against its mean over eight O, or two atoms of that metal, drawn at random from the perfect cell, and the difference is added to the initial-state shift. So a cell's drawn atoms of one element have the same mean shift in every method, and the methods' agreement on the metals is partly by construction. The crystals were relaxed in r²SCAN in VASP, and then run likewise. In, Ga and Zn count as bonded to O within 2.65, 2.35 and 2.5 Å, and to H within 2.45, 2.2 and 2.25, and H to O within 1.3. An initial-state shift can have the wrong sign beside a defect: in our first 450 or so defects, r²SCAN's hole added 0.4 to 1.0 eV at a hydroxyl, and took 0.3 to 1.0 eV from a metal with trapped electrons, 0.2 ± 0.1 from a hydride's metal and 0.1 ± 0.2 from an O beside a vacancy. Beside a charged defect that was alone, with no free carriers, the shifts would be roughly 0.2 eV higher for each positive charge and lower for each negative one, which can be 100% of them, and that isn't added. The few drawn atoms leave the zero of the shifts with a hole unsure by about 0.04 eV, or 8% of a shift of 0.5 eV. In five defects' cells, a cutoff of 600 eV or four k-points moved r²SCAN's shifts by at most 0.01 eV, or 2% of their mean size. Between gases, such shifts were within about 5% of those of PySCF with all electrons, though each metal had only two or three gases. No larger cell was tried, and no second code has repeated a film. Against hydroxyls' measured O 1s shifts in eight crystalline hydroxides and oxyhydroxides, r²SCAN's were 14% (0.16 eV) off on average, mostly too small, which passes our bar of 25%. LAK's and HSE06's were 12% off. In amorphous InGaZnO₄, ZnGa₂O₄ and ZnAl₂O₄, seven separations of O 1s from a metal's line, less the same in that metal's own oxide, were 92% (0.23 eV) off in r²SCAN, which misses that bar, though the sources themselves scatter by 0.1 to 0.3 eV. The shifts of metal–metal bonds in GaSe and InSe had the right sign and were 33% too small, but are too few for a test. No shift at a vacancy or a hydride was checked."], "members": [{"member": "cell 1, In 3 (6 O)", "r²SCAN": -0.33, "LAK": -0.32, "HSE06": -0.32}, {"member": "cell 1, In 9 (6 O)", "r²SCAN": -0.61, "LAK": -0.61, "HSE06": -0.62}, {"member": "cell 2, In 11 (5 O)", "r²SCAN": -0.22, "LAK": -0.23, "HSE06": -0.22}, {"member": "cell 2, In 15 (6 O)", "r²SCAN": -0.28, "LAK": -0.28, "HSE06": -0.29}, {"member": "cell 3, In 11 (5 O)", "r²SCAN": 0.15, "LAK": 0.15, "HSE06": 0.13}, {"member": "cell 3, In 17 (5 O)", "r²SCAN": 0.1, "LAK": 0.1, "HSE06": 0.12}, {"member": "cell 4, In 10 (6 O)", "r²SCAN": -0.17, "LAK": -0.19, "HSE06": -0.18}, {"member": "cell 4, In 16 (6 O)", "r²SCAN": -0.03, "LAK": -0.01, "HSE06": -0.02}, {"member": "cell 5, In 0 (5 O)", "r²SCAN": -0.02, "LAK": -0.03, "HSE06": -0.01}, {"member": "cell 5, In 15 (6 O)", "r²SCAN": -0.16, "LAK": -0.14, "HSE06": -0.17}, {"member": "cell 6, In 14 (6 O)", "r²SCAN": 0.16, "LAK": 0.17, "HSE06": 0.17}, {"member": "cell 6, In 4 (6 O)", "r²SCAN": 0.04, "LAK": 0.03, "HSE06": 0.03}, {"member": "cell 7, In 10 (6 O)", "r²SCAN": -0.29, "LAK": -0.28, "HSE06": -0.29}, {"member": "cell 7, In 5 (6 O)", "r²SCAN": -0.48, "LAK": -0.49, "HSE06": -0.48}, {"member": "cell 8, In 0 (6 O)", "r²SCAN": -0.04, "LAK": -0.05, "HSE06": -0.05}, {"member": "cell 8, In 10 (5 O)", "r²SCAN": 0.26, "LAK": 0.27, "HSE06": 0.27}], "agreement": {"margin": 0.05, "all methods": {"on_each_member's_sign": {"agree": 12, "disagree": 0, "too_close_to_tell": 4}, "on_each_pair's_order": {"agree": 104, "disagree": 0, "too_close_to_tell": 16}}, "LAK against r²SCAN": {"on_each_member's_sign": {"agree": 12, "disagree": 0, "too_close_to_tell": 4}, "on_each_pair's_order": {"agree": 107, "disagree": 0, "too_close_to_tell": 13}, "mean_difference": 0.000625, "mean_absolute_difference_as_percent_of_the_mean_size": 4.5, "mean_absolute_difference_in_changes_between_members_as_percent_of_their_mean_size": 4.8}, "HSE06 against r²SCAN": {"on_each_member's_sign": {"agree": 12, "disagree": 0, "too_close_to_tell": 4}, "on_each_pair's_order": {"agree": 106, "disagree": 0, "too_close_to_tell": 14}, "mean_difference": -0.000625, "mean_absolute_difference_as_percent_of_the_mean_size": 4.5, "mean_absolute_difference_in_changes_between_members_as_percent_of_their_mean_size": 4.5}}}, {"quantity": "the O 1s shift of an atom drawn at random, with the hole, in eV", "methods_and_checks": ["Plane-wave PAW DFT in VASP 6.6.1, with the potentials In_d, Ga_d_GW, Zn, O and H, at 450 eV, in a periodic amorphous cell of about 72 metal atoms, made self-consistent at the one k-point (¼, ¼, ¼). Each run begins with a rough one in PBEsol, which in a charged cell gives a BRMIX warning, as it starts from neutral atoms. Every run is a single point at a structure that r²SCAN relaxed in our DFT code, in a cell that a learned potential had quenched. r²SCAN and LAK are meta-GGAs, and HSE06 is a screened hybrid. A shift is a core electron's binding energy, as XPS sees it, less its element's mean in the perfect cell. An initial-state shift has no hole, and is that of the depth of r²SCAN's 1s level, for the metals too. A shift with the hole comes from the cost in total energy of taking an electron from one atom's O 1s, In 3d, Ga 2p or Zn 2p shell and out of the cell, while the valence electrons relax, without spin, and the atoms and the other core electrons are held. That cost less the 1s level's depth is set against its mean over eight O, or two atoms of that metal, drawn at random from the perfect cell, and the difference is added to the initial-state shift. So a cell's drawn atoms of one element have the same mean shift in every method, and the methods' agreement on the metals is partly by construction. The crystals were relaxed in r²SCAN in VASP, and then run likewise. In, Ga and Zn count as bonded to O within 2.65, 2.35 and 2.5 Å, and to H within 2.45, 2.2 and 2.25, and H to O within 1.3. An initial-state shift can have the wrong sign beside a defect: in our first 450 or so defects, r²SCAN's hole added 0.4 to 1.0 eV at a hydroxyl, and took 0.3 to 1.0 eV from a metal with trapped electrons, 0.2 ± 0.1 from a hydride's metal and 0.1 ± 0.2 from an O beside a vacancy. Beside a charged defect that was alone, with no free carriers, the shifts would be roughly 0.2 eV higher for each positive charge and lower for each negative one, which can be 100% of them, and that isn't added. The few drawn atoms leave the zero of the shifts with a hole unsure by about 0.04 eV, or 8% of a shift of 0.5 eV. In five defects' cells, a cutoff of 600 eV or four k-points moved r²SCAN's shifts by at most 0.01 eV, or 2% of their mean size. Between gases, such shifts were within about 5% of those of PySCF with all electrons, though each metal had only two or three gases. No larger cell was tried, and no second code has repeated a film. Against hydroxyls' measured O 1s shifts in eight crystalline hydroxides and oxyhydroxides, r²SCAN's were 14% (0.16 eV) off on average, mostly too small, which passes our bar of 25%. LAK's and HSE06's were 12% off. In amorphous InGaZnO₄, ZnGa₂O₄ and ZnAl₂O₄, seven separations of O 1s from a metal's line, less the same in that metal's own oxide, were 92% (0.23 eV) off in r²SCAN, which misses that bar, though the sources themselves scatter by 0.1 to 0.3 eV. The shifts of metal–metal bonds in GaSe and InSe had the right sign and were 33% too small, but are too few for a test. No shift at a vacancy or a hydride was checked."], "members": [{"member": "cell 1, O 117 (GaZn2)", "r²SCAN": -0.16, "LAK": -0.17, "HSE06": -0.16}, {"member": "cell 1, O 148 (In2Zn2)", "r²SCAN": -0.32, "LAK": -0.36, "HSE06": -0.31}, {"member": "cell 1, O 155 (Zn3)", "r²SCAN": -0.71, "LAK": -0.73, "HSE06": -0.76}, {"member": "cell 1, O 77 (InZn3)", "r²SCAN": -0.41, "LAK": -0.4, "HSE06": -0.44}, {"member": "cell 1, O 80 (InGa2)", "r²SCAN": 0.46, "LAK": 0.49, "HSE06": 0.51}, {"member": "cell 1, O 82 (InZn3)", "r²SCAN": -0.29, "LAK": -0.29, "HSE06": -0.31}, {"member": "cell 1, O 91 (InGaZn)", "r²SCAN": -0.27, "LAK": -0.25, "HSE06": -0.27}, {"member": "cell 1, O 98 (InGaZn2)", "r²SCAN": 0.15, "LAK": 0.16, "HSE06": 0.2}, {"member": "cell 2, O 119 (In3Zn)", "r²SCAN": 0.18, "LAK": 0.18, "HSE06": 0.22}, {"member": "cell 2, O 138 (In3Zn)", "r²SCAN": -0.45, "LAK": -0.46, "HSE06": -0.46}, {"member": "cell 2, O 146 (Ga2Zn)", "r²SCAN": 0.47, "LAK": 0.48, "HSE06": 0.48}, {"member": "cell 2, O 147 (Ga2Zn)", "r²SCAN": 0.06, "LAK": 0.06, "HSE06": 0.06}, {"member": "cell 2, O 75 (GaZn2)", "r²SCAN": -0.03, "LAK": -0.03, "HSE06": -0.05}, {"member": "cell 2, O 78 (InZn3)", "r²SCAN": 0.27, "LAK": 0.24, "HSE06": 0.26}, {"member": "cell 2, O 91 (InGaZn)", "r²SCAN": -0.44, "LAK": -0.42, "HSE06": -0.45}, {"member": "cell 2, O 93 (In2Ga)", "r²SCAN": 0.14, "LAK": 0.16, "HSE06": 0.17}, {"member": "cell 3, O 135 (InGa2Zn)", "r²SCAN": 0.39, "LAK": 0.4, "HSE06": 0.43}, {"member": "cell 3, O 139 (In2GaZn)", "r²SCAN": -0.08, "LAK": -0.08, "HSE06": -0.06}, {"member": "cell 3, O 142 (InGaZn)", "r²SCAN": -0.65, "LAK": -0.65, "HSE06": -0.67}, {"member": "cell 3, O 147 (GaZn3)", "r²SCAN": 0.04, "LAK": 0.05, "HSE06": 0.05}, {"member": "cell 3, O 148 (In2Zn2)", "r²SCAN": -0.15, "LAK": -0.13, "HSE06": -0.12}, {"member": "cell 3, O 157 (Zn4)", "r²SCAN": -0.26, "LAK": -0.28, "HSE06": -0.3}, {"member": "cell 3, O 74 (GaZn2)", "r²SCAN": -0.56, "LAK": -0.56, "HSE06": -0.58}, {"member": "cell 3, O 89 (InZn3)", "r²SCAN": -0.01, "LAK": -0.02, "HSE06": -0.02}, {"member": "cell 4, O 105 (InGaZn)", "r²SCAN": 0.26, "LAK": 0.27, "HSE06": 0.31}, {"member": "cell 4, O 110 (InZn3)", "r²SCAN": -0.32, "LAK": -0.34, "HSE06": -0.35}, {"member": "cell 4, O 122 (InGaZn2)", "r²SCAN": -0.59, "LAK": -0.62, "HSE06": -0.61}, {"member": "cell 4, O 132 (InGaZn)", "r²SCAN": -0.18, "LAK": -0.16, "HSE06": -0.17}, {"member": "cell 4, O 153 (InGaZn)", "r²SCAN": 0.2, "LAK": 0.23, "HSE06": 0.21}, {"member": "cell 4, O 160 (GaZn3)", "r²SCAN": -0.49, "LAK": -0.53, "HSE06": -0.51}, {"member": "cell 4, O 80 (GaZn2)", "r²SCAN": 0.04, "LAK": 0.03, "HSE06": 0.02}, {"member": "cell 4, O 84 (Ga2Zn)", "r²SCAN": 0.0, "LAK": 0.03, "HSE06": 0.01}, {"member": "cell 5, O 112 (Ga2Zn2)", "r²SCAN": 0.81, "LAK": 0.82, "HSE06": 0.84}, {"member": "cell 5, O 138 (In2GaZn)", "r²SCAN": 0.44, "LAK": 0.45, "HSE06": 0.46}, {"member": "cell 5, O 153 (InGaZn)", "r²SCAN": -0.44, "LAK": -0.45, "HSE06": -0.46}, {"member": "cell 5, O 157 (Zn4)", "r²SCAN": -0.02, "LAK": -0.06, "HSE06": -0.06}, {"member": "cell 5, O 160 (InZn2)", "r²SCAN": -0.95, "LAK": -0.97, "HSE06": -1.0}, {"member": "cell 5, O 76 (Ga2Zn)", "r²SCAN": 0.72, "LAK": 0.76, "HSE06": 0.75}, {"member": "cell 5, O 79 (In2GaZn)", "r²SCAN": 0.11, "LAK": 0.13, "HSE06": 0.12}, {"member": "cell 5, O 86 (In2GaZn)", "r²SCAN": -0.15, "LAK": -0.15, "HSE06": -0.13}, {"member": "cell 6, O 105 (InZn3)", "r²SCAN": -0.12, "LAK": -0.13, "HSE06": -0.15}, {"member": "cell 6, O 107 (InGaZn2)", "r²SCAN": 0.2, "LAK": 0.2, "HSE06": 0.2}, {"member": "cell 6, O 110 (Ga2Zn2)", "r²SCAN": 1.47, "LAK": 1.5, "HSE06": 1.54}, {"member": "cell 6, O 122 (In2Zn2)", "r²SCAN": 0.03, "LAK": 0.02, "HSE06": 0.05}, {"member": "cell 6, O 128 (InZn3)", "r²SCAN": 0.03, "LAK": 0.01, "HSE06": 0.02}, {"member": "cell 6, O 76 (InZn3)", "r²SCAN": -0.42, "LAK": -0.44, "HSE06": -0.46}, {"member": "cell 6, O 84 (Zn4)", "r²SCAN": 0.2, "LAK": 0.21, "HSE06": 0.21}, {"member": "cell 6, O 89 (InGaZn2)", "r²SCAN": -0.34, "LAK": -0.34, "HSE06": -0.37}, {"member": "cell 7, O 107 (Ga2Zn)", "r²SCAN": 0.45, "LAK": 0.47, "HSE06": 0.47}, {"member": "cell 7, O 112 (InZn2)", "r²SCAN": -0.39, "LAK": -0.38, "HSE06": -0.41}, {"member": "cell 7, O 115 (InGaZn2)", "r²SCAN": 0.38, "LAK": 0.4, "HSE06": 0.38}, {"member": "cell 7, O 119 (InGaZn2)", "r²SCAN": 0.45, "LAK": 0.46, "HSE06": 0.46}, {"member": "cell 7, O 123 (In2Zn2)", "r²SCAN": -0.13, "LAK": -0.13, "HSE06": -0.13}, {"member": "cell 7, O 132 (In2GaZn)", "r²SCAN": -0.36, "LAK": -0.36, "HSE06": -0.35}, {"member": "cell 7, O 142 (In3Zn)", "r²SCAN": -0.27, "LAK": -0.29, "HSE06": -0.27}, {"member": "cell 7, O 88 (GaZn3)", "r²SCAN": 0.38, "LAK": 0.34, "HSE06": 0.36}, {"member": "cell 8, O 121 (InZn2)", "r²SCAN": -0.55, "LAK": -0.57, "HSE06": -0.6}, {"member": "cell 8, O 127 (In2Ga)", "r²SCAN": 0.2, "LAK": 0.23, "HSE06": 0.24}, {"member": "cell 8, O 129 (InGa2Zn)", "r²SCAN": 0.24, "LAK": 0.26, "HSE06": 0.23}, {"member": "cell 8, O 141 (In2Zn2)", "r²SCAN": -0.01, "LAK": -0.03, "HSE06": 0.0}, {"member": "cell 8, O 148 (InZn3)", "r²SCAN": 0.49, "LAK": 0.49, "HSE06": 0.5}, {"member": "cell 8, O 74 (In2Zn2)", "r²SCAN": -0.03, "LAK": -0.04, "HSE06": -0.04}, {"member": "cell 8, O 78 (In2Zn)", "r²SCAN": -0.31, "LAK": -0.32, "HSE06": -0.29}, {"member": "cell 8, O 99 (In2Zn)", "r²SCAN": -1.0, "LAK": -1.01, "HSE06": -1.02}], "agreement": {"margin": 0.05, "all methods": {"on_each_member's_sign": {"agree": 54, "disagree": 0, "too_close_to_tell": 10}, "on_each_pair's_order": {"agree": 1822, "disagree": 0, "too_close_to_tell": 194}}, "LAK against r²SCAN": {"on_each_member's_sign": {"agree": 54, "disagree": 0, "too_close_to_tell": 10}, "on_each_pair's_order": {"agree": 1837, "disagree": 0, "too_close_to_tell": 179}, "mean_difference": -0.000313, "mean_absolute_difference_as_percent_of_the_mean_size": 4.6, "mean_absolute_difference_in_changes_between_members_as_percent_of_their_mean_size": 4.6}, "HSE06 against r²SCAN": {"on_each_member's_sign": {"agree": 54, "disagree": 0, "too_close_to_tell": 10}, "on_each_pair's_order": {"agree": 1839, "disagree": 0, "too_close_to_tell": 177}, "mean_difference": 0.000312, "mean_absolute_difference_as_percent_of_the_mean_size": 6.5, "mean_absolute_difference_in_changes_between_members_as_percent_of_their_mean_size": 6.4}}}, {"quantity": "the Zn 2p shift of an atom drawn at random, with the hole, in eV", "methods_and_checks": ["Plane-wave PAW DFT in VASP 6.6.1, with the potentials In_d, Ga_d_GW, Zn, O and H, at 450 eV, in a periodic amorphous cell of about 72 metal atoms, made self-consistent at the one k-point (¼, ¼, ¼). Each run begins with a rough one in PBEsol, which in a charged cell gives a BRMIX warning, as it starts from neutral atoms. Every run is a single point at a structure that r²SCAN relaxed in our DFT code, in a cell that a learned potential had quenched. r²SCAN and LAK are meta-GGAs, and HSE06 is a screened hybrid. A shift is a core electron's binding energy, as XPS sees it, less its element's mean in the perfect cell. An initial-state shift has no hole, and is that of the depth of r²SCAN's 1s level, for the metals too. A shift with the hole comes from the cost in total energy of taking an electron from one atom's O 1s, In 3d, Ga 2p or Zn 2p shell and out of the cell, while the valence electrons relax, without spin, and the atoms and the other core electrons are held. That cost less the 1s level's depth is set against its mean over eight O, or two atoms of that metal, drawn at random from the perfect cell, and the difference is added to the initial-state shift. So a cell's drawn atoms of one element have the same mean shift in every method, and the methods' agreement on the metals is partly by construction. The crystals were relaxed in r²SCAN in VASP, and then run likewise. In, Ga and Zn count as bonded to O within 2.65, 2.35 and 2.5 Å, and to H within 2.45, 2.2 and 2.25, and H to O within 1.3. An initial-state shift can have the wrong sign beside a defect: in our first 450 or so defects, r²SCAN's hole added 0.4 to 1.0 eV at a hydroxyl, and took 0.3 to 1.0 eV from a metal with trapped electrons, 0.2 ± 0.1 from a hydride's metal and 0.1 ± 0.2 from an O beside a vacancy. Beside a charged defect that was alone, with no free carriers, the shifts would be roughly 0.2 eV higher for each positive charge and lower for each negative one, which can be 100% of them, and that isn't added. The few drawn atoms leave the zero of the shifts with a hole unsure by about 0.04 eV, or 8% of a shift of 0.5 eV. In five defects' cells, a cutoff of 600 eV or four k-points moved r²SCAN's shifts by at most 0.01 eV, or 2% of their mean size. Between gases, such shifts were within about 5% of those of PySCF with all electrons, though each metal had only two or three gases. No larger cell was tried, and no second code has repeated a film. Against hydroxyls' measured O 1s shifts in eight crystalline hydroxides and oxyhydroxides, r²SCAN's were 14% (0.16 eV) off on average, mostly too small, which passes our bar of 25%. LAK's and HSE06's were 12% off. In amorphous InGaZnO₄, ZnGa₂O₄ and ZnAl₂O₄, seven separations of O 1s from a metal's line, less the same in that metal's own oxide, were 92% (0.23 eV) off in r²SCAN, which misses that bar, though the sources themselves scatter by 0.1 to 0.3 eV. The shifts of metal–metal bonds in GaSe and InSe had the right sign and were 33% too small, but are too few for a test. No shift at a vacancy or a hydride was checked."], "members": [{"member": "cell 1, Zn 39 (5 O)", "r²SCAN": -0.06, "LAK": -0.03, "HSE06": -0.07}, {"member": "cell 1, Zn 45 (4 O)", "r²SCAN": 0.05, "LAK": 0.02, "HSE06": 0.06}, {"member": "cell 2, Zn 41 (4 O)", "r²SCAN": 0.06, "LAK": 0.08, "HSE06": 0.08}, {"member": "cell 2, Zn 51 (4 O)", "r²SCAN": -0.52, "LAK": -0.54, "HSE06": -0.54}, {"member": "cell 3, Zn 51 (4 O)", "r²SCAN": -0.25, "LAK": -0.28, "HSE06": -0.26}, {"member": "cell 3, Zn 58 (5 O)", "r²SCAN": 0.18, "LAK": 0.2, "HSE06": 0.18}, {"member": "cell 4, Zn 61 (4 O)", "r²SCAN": -0.39, "LAK": -0.4, "HSE06": -0.38}, {"member": "cell 4, Zn 69 (5 O)", "r²SCAN": -0.14, "LAK": -0.12, "HSE06": -0.14}, {"member": "cell 5, Zn 36 (5 O)", "r²SCAN": 0.4, "LAK": 0.44, "HSE06": 0.4}, {"member": "cell 5, Zn 56 (4 O)", "r²SCAN": -0.2, "LAK": -0.24, "HSE06": -0.2}, {"member": "cell 6, Zn 48 (4 O)", "r²SCAN": -0.29, "LAK": -0.29, "HSE06": -0.31}, {"member": "cell 6, Zn 58 (4 O)", "r²SCAN": 0.09, "LAK": 0.09, "HSE06": 0.11}, {"member": "cell 7, Zn 40 (4 O)", "r²SCAN": 0.21, "LAK": 0.21, "HSE06": 0.24}, {"member": "cell 7, Zn 42 (4 O)", "r²SCAN": -0.38, "LAK": -0.38, "HSE06": -0.4}, {"member": "cell 8, Zn 62 (4 O)", "r²SCAN": 0.39, "LAK": 0.38, "HSE06": 0.4}, {"member": "cell 8, Zn 69 (5 O)", "r²SCAN": 0.18, "LAK": 0.19, "HSE06": 0.16}], "agreement": {"margin": 0.05, "all methods": {"on_each_member's_sign": {"agree": 14, "disagree": 0, "too_close_to_tell": 2}, "on_each_pair's_order": {"agree": 107, "disagree": 0, "too_close_to_tell": 13}}, "LAK against r²SCAN": {"on_each_member's_sign": {"agree": 14, "disagree": 0, "too_close_to_tell": 2}, "on_each_pair's_order": {"agree": 108, "disagree": 0, "too_close_to_tell": 12}, "mean_difference": 0.0, "mean_absolute_difference_as_percent_of_the_mean_size": 7.4, "mean_absolute_difference_in_changes_between_members_as_percent_of_their_mean_size": 8.0}, "HSE06 against r²SCAN": {"on_each_member's_sign": {"agree": 15, "disagree": 0, "too_close_to_tell": 1}, "on_each_pair's_order": {"agree": 109, "disagree": 0, "too_close_to_tell": 11}, "mean_difference": 0.0, "mean_absolute_difference_as_percent_of_the_mean_size": 5.3, "mean_absolute_difference_in_changes_between_members_as_percent_of_their_mean_size": 5.6}}}]}